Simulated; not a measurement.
{"formula": "SrMgF4", "space_group": "Cmc2_1", "property": "band gap under pressure", "method": {"name": "r²SCAN, from cells of slightly less and more volume with the shape and atoms relaxed, at 0 K", "program": "dft", "known_error": "In our tests of r²SCAN on nine mostly stiff crystals without moments, the gap's dE/d ln V was on average 1.0 eV from the measured one and its dE/dP 7 meV per GPa, though a soft crystal's error per GPa can be many times that."}, "notes": ["The remaining notes are on the crystal's structure and ground state.", "The gap of a halide in r²SCAN is typically 25 to 35% too narrow, by our tests."], "structure": {"cell": {"a": 3.943, "b": 14.401, "c": 5.61}, "sites": [["Sr", "4a", 0, 0.1578, 0], ["Mg", "4a", 0, 0.4156, 0.0533], ["F", "4a", 0, 0.0844, 0.5745], ["F", "4a", 0, 0.2983, 0.2458], ["F", "4a", 0, 0.3383, 0.7685], ["F", "4a", 0, 0.4658, 0.3891]], "relaxed_in": "r²SCAN", "starting_structure": "a measured one from the Crystallography Open Database"}, "values": {"gap_slope_with_pressure_meV_per_GPa": 83.1, "gap_slope_with_log_volume_eV": -5.86, "least_direct_gap_slope_with_log_volume_eV": -5.07, "hydrostatic_bulk_modulus_GPa": 70.5}, "ground_state": {"method": "r²SCAN", "program": "dft", "energy_above_hull_meV_per_atom": 18, "band_gap_eV": 7.75, "magnetic_order": "none"}, "notes_on_the_results": {"notes": ["With 2% less and more volume (steps of 0.02 in ln V), and the shape and atoms relaxed, the pressure changes by +1.46 and −1.36 GPa, which is a bulk modulus of 70.5 GPa. Each 1% of volume changes a by 0.16%, b by 0.53% and c by 0.31%.", "The r²SCAN gap changes by +117 meV when squeezed and by −117 meV when stretched, so dE/d ln V is −5.86 eV and dE/dP is 83.1 meV per GPa.", "The least direct gap changes by +103 meV when squeezed and by −100 meV when stretched, so its dE/d ln V is −5.07 eV and its dE/dP is 71.9 meV per GPa."]}, "run_times": {"this_property": ["r²SCAN relaxation in a fixed cell, 6 runs (12 atoms, 240 k-points): from 10 s (1 step) to 37 s (7 steps) on 16 vCPUs (AMD EPYC), summing to 2.5 min.", "r²SCAN single point with band energies, 3 runs (12 atoms): from 17 s (60 k-points, bands at 51 k-points) to 20 s (60 k-points, bands at 65 k-points) on 4 vCPUs (AMD EPYC), summing to 55 s.", "Together these used 44 vCPU-minutes."]}}